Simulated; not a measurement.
{"formula": "CaZrO3", "space_group": "Pnma", "property": "the elastic constants, and the bulk, shear and Young's moduli, in HSE06+D3", "method": {"name": "small strains in HSE06, starting from the crystal as relaxed in HSE06+D3", "program": "dft", "run_in": "HSE06+D3", "as_run": ["The DFT code strained the relaxed crystal in HSE06+D3. Its stresses are corrected for a coarse k-mesh by runs of r²SCAN+rVV10."], "in_general": "The crystal is relaxed in HSE06, with D3 dispersion if its ground state is in HSE06+D3 or has layers, chains or molecules, and strained slightly along each independent direction, in its magnetic order. Each cell's atoms are relaxed on a coarse k-mesh, and r²SCAN's change of stress on a fine one corrects for that, except in magnetic, correlated or nearly gapless insulators. The moduli are Hill's means at 0 K. The DFT code relaxes the crystal and each strained cell's atoms, and gives the stresses. Our own scripts combine them and fit the constants."}, "notes": ["The DFT code strained the relaxed crystal in HSE06+D3. Its stresses are corrected for a coarse k-mesh by runs of r²SCAN+rVV10."], "structure": {"cell": {"a": 5.715, "b": 7.931, "c": 5.523}, "sites": [["Ca", "4c", 0.052, 0.25, 0.4863], ["Zr", "4a", 0, 0, 0], ["O", "4c", 0.4581, 0.25, 0.6086], ["O", "8d", 0.1998, 0.5575, 0.697]], "relaxed_in": "HSE06+D3", "starting_structure": "a measured one from the Crystallography Open Database"}, "values": {"bulk_modulus_in_HSE06+D3_in_GPa": 172, "shear_modulus_in_HSE06+D3_in_GPa": 99, "Young's_modulus_in_HSE06+D3_in_GPa": 248}, "notes_on_the_results": {"notes": ["Elastic constants in GPa (atoms relaxed under strains of about 1%, x along a and y in the plane of a and b): C₁₁ = 329, C₁₂ = 95.5, C₁₃ = 126, C₂₂ = 310, C₂₃ = 95.3, C₃₃ = 281, C₄₄ = 88.7, C₅₅ = 104, C₆₆ = 102.", "A polycrystal, by Hill's mean: bulk modulus 172 GPa, shear modulus 98.5 GPa, Young's modulus 248 GPa, Poisson's ratio 0.26.", "Held at HSE06+D3's lattice and not its own, and with its atoms relaxed, r²SCAN+rVV10 gives a bulk modulus of 182 GPa and a shear modulus of 96.8 GPa."]}, "run_times": {"this_calculation": ["r²SCAN+rVV10 relaxation in a fixed cell for the elastic constants, 7 runs (20 atoms, 72 k-points): from 9 s to 24 s (both of those: 4 steps) on 16 vCPUs, summing to 95 s.", "HSE06+D3 relaxation in a fixed cell for the elastic constants, 6 runs (20 atoms, 18 k-points, 3 steps): 13 to 26 s each on 16 vCPUs, summing to 1.9 min.", "r²SCAN+rVV10 single point for the elastic constants, 12 runs (20 atoms): from 5 s (18 k-points) to 9 s (72 k-points) on 4 vCPUs (AMD EPYC), summing to 84 s.", "Together these used 61 vCPU-minutes."]}}